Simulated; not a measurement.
{"material": "amorphous SiO₂/largely crystalline HfO₂ with an oxide layer of 75% Sr and 25% Ga", "family": "dipole layers between amorphous silica and largely crystalline hafnia", "design": {"dopant": "Sr", "codopant": "Ga", "share": 25}, "added_cations_1e14_per_cm2": {"Ga": 1.81, "Sr": 5.44}, "method": "Learned potentials made this structure. NEP89 quenched the two films, and PET-MAD relaxed them, and then, with every mass set to 25 u, melted the middle of the stack at 5000 K, held it at 3200 K for 4.5 ps, cooled it to 1400 K in 9 ps and then to 100 K, and relaxed it. r²SCAN at 500 eV (PAW, Γ point, dipole correction) then relaxed it for up to 12 steps, towards 0.12 eV/Å. Atoms tagged 0 stayed where the potentials put them, and those tagged 2 moved as one body. The undoped stacks' and crystalline oxides' values were calculated beforehand in the DFT code, with the same PAW files. A threshold shift is the vacuum step of a blank, which is the same stack with a layer of HfO₂, less this stack's.", "check_against_measurements": "This method missed its check: for six elements, differences between mean shifts were 0.32 V off, where 0.25 was allowed and predicting no change gives 0.44. That supports a large change's direction, and not its size. The other quantities are unchecked. No measured shift was compared for Ga. Measured with Sr alone, in other stacks: the most negative of five caps of unknown dose (Kirsch et al., Applied Physics Letters, 2008), whose shifts were 0.25 to 0.6 V in size (Sivasubramani et al., VLSI Symposium 2007).", "limits": "There is no silicon channel, gate metal or fixed charge, and the layer was put at the interface by hand. The potentials have no explicit long-range electrostatics. PET-MAD's energies favour large dipoles more than r²SCAN's do, so it probably exaggerates differences between layers. The slab's free faces can set its gap. The melt's height is fixed by an assumed volume for each oxide, which the added thickness mostly repeats.", "note": "This is one small glass. Its step scatters from glass to glass by 0.6 to 1.2 V, depending on the layer, so only the mean of many is a prediction. A state's shares are as the DFT code divides it among the atoms, and another division would give other shares.", "zero_of_the_shifts": "The blank only adds HfO₂ to HfO₂, which should shift nothing, yet its vacuum step lies 0.26 ± 0.05 V from that of the stack with no layer, for an unknown cause. So the zero of these shifts is unsure by about that much, and those from the blank were mostly more negative than the measured ones.", "threshold_shift_of_all_cells_V": {"mean": -0.777, "standard_error": 0.074, "cells": 128, "mean_from_the_stack_with_no_layer": -0.512}, "r2SCAN": {"vacuum_step_hafnia_less_silica_eV": -1.878, "slab_gap_eV": 3.272, "highest_filled_state_shares": {"Si": 0.03, "O": 0.95, "Hf": 0.0, "Sr": 0.02, "Ga": 0.0}, "lowest_empty_state_shares": {"Si": 0.0, "O": 0.48, "Hf": 0.49, "Sr": 0.03, "Ga": 0.0}, "threshold_shift_V": 0.718, "largest_force_left_eV_per_angstrom": 0.149, "dopants": {"Ga": {"effective_coordination_number": 3.85, "oxygen_bond_angstrom": 1.85, "share_of_its_oxygens_on_Si": 0.12, "share_of_its_oxygens_on_Hf": 0.88}, "Sr": {"effective_coordination_number": 5.3, "oxygen_bond_angstrom": 2.523, "share_of_its_oxygens_on_Si": 0.57, "share_of_its_oxygens_on_Hf": 0.6}}, "Si_O_Si_bridges": 41, "oxygens_on_one_Si": 15, "O_O_bonds": 0}, "structure_from_the_learned_potentials": {"cell_angstrom": [10.5, 10.5, 29.0], "elements": "Si Si O O Si O Si O Si Si O O O O O O Si O O Si O O Si O O O O O Si O O O O Si O O Si Si O O Si O Si Si O O Si Si O O O O O O Si O O O O O O O Si O O Si O Si Si O O Si O O O O O O Hf O Hf O O O Hf O O O O O O O Hf O O Hf O O O Hf O Hf Hf Hf Hf O Hf O Hf Hf O Hf O O O O O Hf O O Hf Hf O O Hf Hf O O O O O O O O O Hf Hf O O O Hf O Hf Hf O O Sr Sr Sr Sr Sr O Ga O Ga O O O O Sr O", "tags": "01010000111000011101111001001111111001100001110001010110001110011110111022211112211121111122122211112122122121122121211221212111121112221121111211111111111111111", "positions_angstrom": [[4.026, 0.804, 6.024], [5.694, 3.819, 10.736], [7.85, 9.579, 5.178], [7.02, 6.499, 12.628], [6.425, 9.243, 5.935], [7.815, 1.216, 8.392], [9.622, 6.257, 5.853], [5.628, 2.714, 8.671], [4.995, 8.996, 10.073], [0.081, 7.596, 16.235], [1.604, 6.505, 8.731], [0.784, 2.546, 5.333], [5.471, 4.987, 5.384], [0.204, 5.222, 5.152], [9.85, 6.064, 7.472], [6.046, 7.807, 9.682], [6.424, 1.467, 9.34], [2.034, 0.546, 10.024], [6.724, 6.075, 7.445], [6.716, 6.401, 9.11], [10.433, 4.657, 9.714], [4.096, 3.601, 10.317], [0.055, 4.604, 11.364], [9.876, 7.841, 5.506], [8.093, 5.905, 5.343], [5.611, 0.048, 9.7], [2.8, 4.302, 5.272], [1.184, 4.244, 7.345], [8.268, 6.662, 11.612], [4.133, 1.109, 12.809], [3.718, 8.293, 9.361], [2.715, 2.325, 8.545], [2.08, 10.129, 12.369], [4.019, 3.235, 8.676], [6.07, 5.083, 9.803], [3.598, 0.368, 7.557], [8.024, 10.09, 8.301], [2.114, 7.992, 9.161], [8.112, 6.505, 9.972], [4.524, 2.376, 5.868], [1.084, 0.961, 5.636], [5.212, 10.276, 5.551], [9.383, 9.387, 5.748], [8.807, 9.661, 11.257], [9.398, 5.571, 12.012], [10.341, 7.892, 14.7], [1.238, 4.073, 5.734], [2.177, 0.593, 8.346], [4.113, 4.438, 7.525], [4.533, 9.196, 11.678], [6.049, 7.687, 5.537], [1.498, 5.094, 11.887], [2.629, 0.649, 5.155], [8.226, 9.501, 9.765], [3.669, 10.052, 12.801], [6.734, 9.429, 7.538], [9.28, 9.691, 7.353], [1.032, 0.646, 7.224], [6.664, 2.404, 10.692], [10.296, 3.08, 11.758], [1.649, 9.28, 8.371], [10.432, 10.447, 5.054], [4.257, 4.004, 5.967], [8.016, 0.078, 12.266], [3.198, 5.148, 17.641], [1.337, 9.892, 10.943], [10.304, 10.268, 11.117], [0.467, 5.274, 8.366], [0.357, 1.82, 15.15], [8.903, 8.157, 11.908], [1.535, 8.273, 10.726], [6.55, 6.152, 5.85], [5.575, 9.773, 23.134], [8.04, 8.354, 21.791], [3.025, 9.896, 23.247], [0.867, 6.186, 16.544], [9.489, 3.138, 19.215], [0.365, 1.155, 21.247], [0.296, 1.765, 18.591], [0.048, 9.924, 23.29], [9.876, 1.35, 22.937], [0.081, 2.519, 16.695], [0.349, 8.253, 21.299], [7.545, 4.286, 14.698], [9.643, 4.687, 22.804], [3.126, 9.846, 19.611], [5.027, 0.265, 18.128], [6.581, 1.485, 14.55], [2.212, 1.045, 17.602], [0.262, 4.745, 21.132], [3.136, 6.554, 23.175], [8.065, 4.502, 21.62], [3.48, 1.239, 19.155], [0.64, 3.013, 23.083], [8.509, 6.379, 23.265], [6.796, 9.958, 21.564], [3.439, 9.339, 14.279], [8.005, 10.385, 16.735], [4.557, 2.944, 19.242], [5.913, 5.335, 13.953], [5.604, 1.298, 21.328], [4.808, 8.775, 18.948], [4.28, 8.236, 22.685], [1.969, 3.009, 21.558], [8.454, 9.426, 18.304], [2.792, 8.263, 21.271], [1.681, 9.96, 21.641], [8.322, 6.3, 19.693], [4.331, 1.05, 22.938], [8.411, 3.273, 16.079], [1.091, 6.357, 19.36], [9.702, 8.029, 22.842], [0.449, 6.439, 23.146], [5.473, 8.401, 20.918], [2.87, 4.801, 21.33], [4.078, 1.119, 15.698], [5.857, 1.74, 23.946], [4.46, 4.941, 19.209], [6.026, 9.326, 15.31], [8.727, 2.959, 23.646], [7.006, 6.328, 21.747], [9.834, 5.177, 19.222], [8.115, 0.869, 22.216], [1.863, 2.669, 19.534], [4.399, 4.937, 22.839], [7.365, 6.375, 17.49], [6.359, 6.547, 15.786], [10.059, 10.481, 18.784], [5.446, 5.106, 21.099], [3.556, 3.014, 23.008], [7.015, 2.363, 17.061], [6.646, 8.138, 18.231], [3.899, 6.983, 19.23], [5.628, 6.766, 23.121], [2.81, 1.145, 21.416], [1.763, 6.464, 21.576], [6.105, 0.578, 16.285], [7.286, 10.337, 19.653], [6.088, 4.292, 23.625], [4.582, 3.803, 14.555], [2.591, 10.127, 16.078], [3.824, 8.366, 16.947], [2.309, 6.913, 17.835], [6.917, 2.807, 22.706], [0.903, 0.293, 15.292], [1.429, 2.685, 14.365], [2.195, 2.652, 11.949], [1.826, 7.068, 13.147], [8.34, 9.384, 14.356], [6.982, 2.392, 19.355], [8.139, 2.502, 12.657], [8.844, 4.912, 17.334], [4.906, 2.067, 14.166], [9.3, 1.928, 14.719], [4.948, 7.876, 15.371], [6.166, 5.068, 18.357], [5.841, 4.089, 12.3], [4.294, 6.642, 14.184], [9.187, 7.729, 17.171], [2.824, 3.422, 16.126], [1.266, 8.599, 16.903]]}, "structure_after_r2SCAN": {"cell_angstrom": [10.5, 10.5, 29.0], "elements": "Si Si O O Si O Si O Si Si O O O O O O Si O O Si O O Si O O O O O Si O O O O Si O O Si Si O O Si O Si Si O O Si Si O O O O O O Si O O O O O O O Si O O Si O Si Si O O Si O O O O O O Hf O Hf O O O Hf O O O O O O O Hf O O Hf O O O Hf O Hf Hf Hf Hf O Hf O Hf Hf O Hf O O O O O Hf O O Hf Hf O O Hf Hf O O O O O O O O O Hf Hf O O O Hf O Hf Hf O O Sr Sr Sr Sr Sr O Ga O Ga O O O O Sr O", "tags": "01010000111000011101111001001111111001100001110001010110001110011110111022211112211121111122122211112122122121122121211221212111121112221121111211111111111111111", "positions_angstrom": [[4.026, 0.804, 6.024], [5.777, 3.8, 10.695], [7.85, 9.579, 5.178], [7.316, 6.546, 12.65], [6.425, 9.243, 5.935], [7.815, 1.216, 8.392], [9.622, 6.257, 5.853], [5.628, 2.714, 8.671], [5.057, 8.956, 9.922], [0.764, 7.212, 16.152], [1.615, 6.506, 8.708], [0.784, 2.546, 5.333], [5.471, 4.987, 5.384], [0.204, 5.222, 5.152], [9.85, 6.064, 7.472], [6.129, 7.766, 9.648], [6.43, 1.46, 9.313], [2.188, 0.542, 10.023], [6.724, 6.075, 7.445], [6.766, 6.359, 9.078], [10.487, 4.6, 9.694], [4.156, 3.611, 10.322], [0.186, 4.425, 11.32], [9.876, 7.841, 5.506], [8.093, 5.905, 5.343], [5.636, 0.032, 9.636], [2.8, 4.302, 5.272], [1.184, 4.244, 7.345], [8.468, 6.475, 11.508], [4.418, 1.038, 12.669], [3.815, 8.272, 9.114], [2.721, 2.345, 8.55], [2.25, 10.149, 12.326], [4.027, 3.249, 8.678], [6.096, 5.054, 9.745], [3.598, 0.368, 7.557], [8.024, 10.09, 8.301], [2.192, 7.969, 9.111], [8.181, 6.382, 9.898], [4.524, 2.376, 5.868], [1.084, 0.961, 5.636], [5.212, 10.276, 5.551], [9.383, 9.387, 5.748], [9.02, 9.429, 11.202], [9.411, 5.241, 11.947], [11.048, 7.196, 14.587], [1.238, 4.073, 5.734], [2.177, 0.593, 8.346], [4.113, 4.438, 7.525], [4.578, 9.085, 11.514], [6.049, 7.687, 5.537], [1.603, 4.977, 11.841], [2.629, 0.649, 5.155], [8.264, 9.498, 9.773], [3.862, 10.017, 12.668], [6.734, 9.429, 7.538], [9.28, 9.691, 7.353], [1.032, 0.646, 7.224], [6.709, 2.355, 10.683], [10.539, 2.868, 11.625], [1.606, 9.305, 8.478], [10.432, 10.447, 5.054], [4.257, 4.004, 5.967], [8.284, -0.367, 12.406], [4.03, 5.084, 17.49], [1.514, 9.834, 10.896], [10.46, 10.146, 10.996], [0.467, 5.274, 8.366], [0.898, 1.642, 15.018], [9.322, 7.878, 11.663], [1.816, 8.218, 10.739], [6.55, 6.152, 5.85], [6.565, 9.754, 22.909], [9.03, 8.335, 21.567], [4.015, 9.878, 23.023], [1.397, 5.85, 16.911], [10.36, 3.194, 19.025], [1.306, 1.125, 20.976], [1.064, 1.707, 18.464], [1.038, 9.905, 23.066], [10.866, 1.331, 22.713], [0.705, 2.408, 16.535], [1.337, 8.251, 21.096], [7.963, 4.191, 14.564], [10.633, 4.668, 22.58], [3.879, 9.858, 19.432], [5.792, 0.213, 17.91], [6.925, 1.5, 14.314], [2.829, 0.942, 17.461], [1.222, 4.72, 20.897], [4.126, 6.535, 22.95], [9.054, 4.483, 21.396], [4.257, 1.213, 18.871], [1.63, 2.994, 22.859], [9.499, 6.361, 23.04], [7.786, 9.939, 21.34], [3.771, 9.249, 14.109], [8.601, 10.124, 16.34], [5.363, 2.877, 19.184], [6.297, 5.179, 13.938], [6.594, 1.279, 21.104], [5.633, 8.769, 18.806], [5.27, 8.217, 22.461], [2.959, 2.99, 21.334], [9.155, 9.36, 17.975], [3.782, 8.244, 21.047], [2.671, 9.941, 21.416], [9.23, 6.244, 19.412], [5.321, 1.031, 22.714], [9.036, 3.225, 15.831], [2.055, 6.412, 19.31], [10.692, 8.01, 22.618], [1.439, 6.421, 22.922], [6.417, 8.387, 20.712], [3.86, 4.782, 21.106], [4.607, 0.938, 15.587], [6.847, 1.721, 23.721], [5.268, 4.853, 19.082], [6.489, 9.232, 15.018], [9.717, 2.941, 23.422], [7.996, 6.309, 21.523], [10.788, 5.182, 18.874], [9.105, 0.851, 21.992], [2.705, 2.678, 19.302], [5.389, 4.918, 22.615], [8.084, 6.254, 17.345], [7.026, 6.543, 15.65], [10.706, 10.468, 18.487], [6.425, 5.085, 20.875], [4.546, 2.995, 22.784], [7.79, 2.157, 16.834], [7.393, 8.046, 18.056], [4.774, 6.925, 19.066], [6.618, 6.747, 22.897], [3.8, 1.126, 21.192], [2.753, 6.445, 21.352], [6.752, 0.468, 15.982], [8.052, 10.269, 19.384], [7.078, 4.274, 23.401], [4.97, 3.688, 14.558], [3.133, 10.003, 15.926], [4.52, 8.366, 16.886], [3.177, 6.842, 17.733], [7.907, 2.788, 22.482], [1.38, 0.111, 15.25], [2.014, 2.452, 14.221], [2.401, 2.5, 11.798], [2.394, 6.922, 12.917], [8.669, 8.453, 14.196], [7.803, 2.394, 19.113], [8.463, 2.082, 12.498], [9.508, 4.813, 17.069], [5.181, 1.954, 14.07], [9.879, 1.888, 14.518], [5.522, 7.762, 15.321], [6.954, 4.892, 18.175], [5.989, 4.159, 12.226], [4.698, 6.49, 14.319], [9.868, 7.603, 16.961], [3.114, 3.538, 16.003], [1.996, 8.244, 16.602]]}, "run_times": ["melt and quench of 2 cells with the learned potential PET-MAD, 64 runs (161 atoms): 2,079 to 7,228 s each on 4 vCPUs (AMD EPYC, Intel Xeon).", "r²SCAN relaxation, 128 runs (161 atoms): 100 to 903 s each on 16 vCPUs (AMD EPYC, Intel Xeon).", "HSE06 single point, 4 runs (161 atoms): 386 to 603 s each on 16 vCPUs (AMD EPYC)."]}